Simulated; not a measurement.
{"series": "Permittivity and gap: rutile TiO₂, as a (111) film strained 50% of the way to the lattice of an electrode", "what_changes": "the electrode", "about": "These values are gathered from the members' own records, and the series may have further members that aren't given here. A pair of members is compared in the methods that have both. The methods disagree on it if two put it in opposite orders, each by more than any stated margin, and it's otherwise too close to tell if one is within that margin. Signs are counted likewise. A percentage is null where the mean size is within the margin. Agreement between methods doesn't show that they're right.", "quantities": [{"quantity": "1000 over the static permittivity normal to the film", "methods_and_checks": ["DFT in VASP at 0 K, in small ordered cells, from structures that the learned potential PET-MAD proposed. Each functional has its own relaxations. A ferroelectric cell's permittivity is that of one frozen domain. So a dopant or strain that makes it more polar can lower it here, and yet raise it at room temperature, by bringing the Curie point nearer. No such permittivity has a check against measurements. Of the checks against measurements that bear on such cells, r²SCAN+rVV10 passed 1 and missed 3, as the members' records say. Undoped rutile TiO₂ is much too soft here. Its permittivity in r²SCAN+rVV10 is about 270 along a and 440 along c, against a measured 90 and 167 at room temperature, and 115 and 251 at 4 K (Samara and Peercy). So it probably turns polar too readily with strain or dopants. In PBEsol even the stress-free crystal distorts, by its vibration at (½, ½, ¼), which the real one doesn't."], "members": [{"member": "IrO₂", "note": "Its own record lists a doubt.", "r²SCAN+rVV10": 3.8, "PBEsol": 2.7, "LDA": 3.7}, {"member": "MoO₂", "r²SCAN+rVV10": 5.7, "PBEsol": 4.3, "LDA": 5.6}, {"member": "RhO₂", "note": "Its own record lists a doubt.", "r²SCAN+rVV10": 3.3, "PBEsol": 2.6, "LDA": 3.1}, {"member": "RuO₂", "note": "Its own record lists a doubt.", "r²SCAN+rVV10": 3.4, "PBEsol": 2.6, "LDA": 3.2}, {"member": "SnO₂", "note": "By formal charges, its ions' shifts give a polarisation in µC/cm² of 14.9 in r²SCAN+rVV10, 20.4 in PBEsol and 14.7 in the LDA. Its own record lists a doubt.", "r²SCAN+rVV10": 3.7, "PBEsol": 2.5, "LDA": 3.1}, {"member": "WO₂", "r²SCAN+rVV10": 6.1, "PBEsol": 4.8, "LDA": 6.2}], "agreement": {"margin": 0.3, "all methods": {"on_each_member's_sign": {"agree": 6, "disagree": 0}, "on_each_pair's_order": {"agree": 9, "disagree": 0, "too_close_to_tell": 6}}, "PBEsol against r²SCAN+rVV10": {"on_each_member's_sign": {"agree": 6, "disagree": 0}, "on_each_pair's_order": {"agree": 9, "disagree": 0, "too_close_to_tell": 6}, "mean_difference": -1.08, "mean_absolute_difference_as_percent_of_the_mean_size": 25.0, "mean_absolute_difference_in_changes_between_members_as_percent_of_their_mean_size": 24.3}, "LDA against r²SCAN+rVV10": {"on_each_member's_sign": {"agree": 6, "disagree": 0}, "on_each_pair's_order": {"agree": 11, "disagree": 0, "too_close_to_tell": 4}, "mean_difference": -0.183, "mean_absolute_difference_as_percent_of_the_mean_size": 5.0, "mean_absolute_difference_in_changes_between_members_as_percent_of_their_mean_size": 18.6}}}, {"quantity": "1000 over the mean static permittivity", "methods_and_checks": ["DFT in VASP at 0 K, in small ordered cells, from structures that the learned potential PET-MAD proposed. Each functional has its own relaxations. A ferroelectric cell's permittivity is that of one frozen domain. So a dopant or strain that makes it more polar can lower it here, and yet raise it at room temperature, by bringing the Curie point nearer. No such permittivity has a check against measurements. Of the checks against measurements that bear on such cells, r²SCAN+rVV10 passed 1 and missed 3, as the members' records say. Undoped rutile TiO₂ is much too soft here. Its permittivity in r²SCAN+rVV10 is about 270 along a and 440 along c, against a measured 90 and 167 at room temperature, and 115 and 251 at 4 K (Samara and Peercy). So it probably turns polar too readily with strain or dopants. In PBEsol even the stress-free crystal distorts, by its vibration at (½, ½, ¼), which the real one doesn't."], "members": [{"member": "IrO₂", "note": "Its own record lists a doubt.", "r²SCAN+rVV10": 3.9, "PBEsol": 3.1, "LDA": 3.6}, {"member": "MoO₂", "r²SCAN+rVV10": 6.2, "PBEsol": 5.0, "LDA": 6.4}, {"member": "RhO₂", "note": "Its own record lists a doubt.", "r²SCAN+rVV10": 4.0, "PBEsol": 3.4, "LDA": 3.7}, {"member": "RuO₂", "note": "Its own record lists a doubt.", "r²SCAN+rVV10": 4.0, "PBEsol": 3.3, "LDA": 3.7}, {"member": "SnO₂", "note": "By formal charges, its ions' shifts give a polarisation in µC/cm² of 14.9 in r²SCAN+rVV10, 20.4 in PBEsol and 14.7 in the LDA. Its own record lists a doubt.", "r²SCAN+rVV10": 4.4, "PBEsol": 4.0, "LDA": 3.9}, {"member": "WO₂", "r²SCAN+rVV10": 6.7, "PBEsol": 5.4, "LDA": 6.9}], "agreement": {"margin": 0.3, "all methods": {"on_each_member's_sign": {"agree": 6, "disagree": 0}, "on_each_pair's_order": {"agree": 9, "disagree": 0, "too_close_to_tell": 6}}, "PBEsol against r²SCAN+rVV10": {"on_each_member's_sign": {"agree": 6, "disagree": 0}, "on_each_pair's_order": {"agree": 12, "disagree": 0, "too_close_to_tell": 3}, "mean_difference": -0.833, "mean_absolute_difference_as_percent_of_the_mean_size": 17.1, "mean_absolute_difference_in_changes_between_members_as_percent_of_their_mean_size": 30.5}, "LDA against r²SCAN+rVV10": {"on_each_member's_sign": {"agree": 6, "disagree": 0}, "on_each_pair's_order": {"agree": 9, "disagree": 0, "too_close_to_tell": 6}, "mean_difference": -0.167, "mean_absolute_difference_as_percent_of_the_mean_size": 6.2, "mean_absolute_difference_in_changes_between_members_as_percent_of_their_mean_size": 23.8}}}, {"quantity": "the permittivity between fields of ±1 MV/cm normal to the film", "methods_and_checks": ["DFT in VASP at 0 K, in small ordered cells, from structures that the learned potential PET-MAD proposed. Each functional has its own relaxations. Of the checks against measurements that bear on such cells, r²SCAN+rVV10 passed none and missed 1, as the members' records say."], "members": [{"member": "IrO₂", "note": "Its own record lists a doubt.", "r²SCAN+rVV10": 291.0, "PBEsol": 363.0, "LDA": 255.0}, {"member": "MoO₂", "r²SCAN+rVV10": 165.0, "PBEsol": 207.0, "LDA": 167.0}, {"member": "RhO₂", "note": "Its own record lists a doubt.", "r²SCAN+rVV10": 277.0, "PBEsol": 349.0, "LDA": 244.0}, {"member": "RuO₂", "note": "Its own record lists a doubt.", "r²SCAN+rVV10": 282.0, "PBEsol": 352.0, "LDA": 245.0}, {"member": "SnO₂", "note": "Its own record lists a doubt.", "r²SCAN+rVV10": 246.0, "PBEsol": 283.0, "LDA": 246.0}, {"member": "WO₂", "r²SCAN+rVV10": 155.0, "PBEsol": 188.0, "LDA": 154.0}], "agreement": {"margin": 7.6, "all methods": {"on_each_member's_sign": {"agree": 6, "disagree": 0}, "on_each_pair's_order": {"agree": 12, "disagree": 0, "too_close_to_tell": 3}}, "PBEsol against r²SCAN+rVV10": {"on_each_member's_sign": {"agree": 6, "disagree": 0}, "on_each_pair's_order": {"agree": 14, "disagree": 0, "too_close_to_tell": 1}, "mean_difference": 54.3, "mean_absolute_difference_as_percent_of_the_mean_size": 23.0, "mean_absolute_difference_in_changes_between_members_as_percent_of_their_mean_size": 30.9}, "LDA against r²SCAN+rVV10": {"on_each_member's_sign": {"agree": 6, "disagree": 0}, "on_each_pair's_order": {"agree": 12, "disagree": 0, "too_close_to_tell": 3}, "mean_difference": -17.5, "mean_absolute_difference_as_percent_of_the_mean_size": 7.7, "mean_absolute_difference_in_changes_between_members_as_percent_of_their_mean_size": 31.5}}}, {"quantity": "the gap, in eV", "methods_and_checks": ["DFT in VASP at 0 K, in small ordered cells, from structures that the learned potential PET-MAD proposed. Each functional has its own relaxations, but for the hybrids and any G₀W₀, which are on the r²SCAN+rVV10 structures. Of the checks against measurements that bear on such cells, HSE06 passed 1 and missed none, as the members' records say."], "members": [{"member": "IrO₂", "note": "Its own record lists a doubt.", "r²SCAN+rVV10": 2.23, "PBEsol": 1.88, "LDA": 1.84, "HSE06": 3.43, "dielectric-dependent hybrid": 3.03}, {"member": "MoO₂", "r²SCAN+rVV10": 2.3, "PBEsol": 1.96, "LDA": 1.91, "HSE06": 3.49, "dielectric-dependent hybrid": 3.17}, {"member": "RhO₂", "note": "Its own record lists a doubt.", "r²SCAN+rVV10": 2.22, "PBEsol": 1.88, "LDA": 1.84, "HSE06": 3.42, "dielectric-dependent hybrid": 3.02}, {"member": "RuO₂", "note": "Its own record lists a doubt.", "r²SCAN+rVV10": 2.23, "PBEsol": 1.88, "LDA": 1.84, "HSE06": 3.43, "dielectric-dependent hybrid": 3.03}, {"member": "SnO₂", "note": "Its own record lists a doubt.", "r²SCAN+rVV10": 2.33, "PBEsol": 2.05, "LDA": 1.95, "HSE06": 3.51, "dielectric-dependent hybrid": 3.18}, {"member": "WO₂", "r²SCAN+rVV10": 2.32, "PBEsol": 1.97, "LDA": 1.93, "HSE06": 3.5, "dielectric-dependent hybrid": 3.19}], "agreement": {"margin": 0.02, "all methods": {"on_each_member's_sign": {"agree": 6, "disagree": 0}, "on_each_pair's_order": {"agree": 9, "disagree": 0, "too_close_to_tell": 6}}, "PBEsol against r²SCAN+rVV10": {"on_each_member's_sign": {"agree": 6, "disagree": 0}, "on_each_pair's_order": {"agree": 10, "disagree": 0, "too_close_to_tell": 5}, "mean_difference": -0.335, "mean_absolute_difference_as_percent_of_the_mean_size": 14.7, "mean_absolute_difference_in_changes_between_members_as_percent_of_their_mean_size": 43.8}, "LDA against r²SCAN+rVV10": {"on_each_member's_sign": {"agree": 6, "disagree": 0}, "on_each_pair's_order": {"agree": 10, "disagree": 0, "too_close_to_tell": 5}, "mean_difference": -0.387, "mean_absolute_difference_as_percent_of_the_mean_size": 17.0, "mean_absolute_difference_in_changes_between_members_as_percent_of_their_mean_size": 9.0}, "HSE06 against r²SCAN+rVV10": {"on_each_member's_sign": {"agree": 6, "disagree": 0}, "on_each_pair's_order": {"agree": 9, "disagree": 0, "too_close_to_tell": 6}, "mean_difference": 1.19, "mean_absolute_difference_as_percent_of_the_mean_size": 52.5, "mean_absolute_difference_in_changes_between_members_as_percent_of_their_mean_size": 19.1}, "dielectric-dependent hybrid against r²SCAN+rVV10": {"on_each_member's_sign": {"agree": 6, "disagree": 0}, "on_each_pair's_order": {"agree": 9, "disagree": 0, "too_close_to_tell": 6}, "mean_difference": 0.832, "mean_absolute_difference_as_percent_of_the_mean_size": 36.6, "mean_absolute_difference_in_changes_between_members_as_percent_of_their_mean_size": 68.5}}}]}